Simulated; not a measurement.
{"formula": "Cs2Ag2BaCl6", "space_group": "C2/m", "property": "spin–orbit splittings at the band edges", "method": {"name": "r²SCAN with spin–orbit coupling", "program": "dft", "known_error": "In our tests on 11 semiconductors with no atom heavier than tellurium, r²SCAN's split-off energies were typically 5% under the measured ones (in Carrier and Wei, arXiv:cond-mat/0403409), while its gaps are usually too narrow, and its spin splittings have had only one test against measurement (Sakano et al., arXiv:1205.3005)."}, "notes": ["The bands, and so the gap, were made self-consistent with spin–orbit coupling, with no atom moved.", "The crystal has an inversion, which with time reversal keeps every level twofold, so no band's spins are split.", "Coordinates of k are in the reciprocal axes of the conventional cell.", "The remaining notes are on the crystal's structure and ground state.", "r²SCAN+rVV10 puts Cu's and Ag's filled d levels too high, so such a compound's gap is typically 1 to 2 eV too narrow, and can close."], "structure": {"cell": {"a": 14.325, "b": 7.583, "c": 7.668, "beta": 116.9}, "sites": [["Cs", "4i", 0.2375, 0, 0.6929], ["Ag", "4i", 0.4263, 0, 0.3025], ["Ba", "2a", 0, 0, 0], ["Cl", "4i", 0.2351, 0, 0.1458], ["Cl", "8j", 0.0578, 0.2614, 0.3281]], "relaxed_in": "r²SCAN+rVV10", "starting_structure": "a calculated one from the Alexandria database"}, "values": {"r²SCAN_gap_without_the_coupling_eV": 3.55, "r²SCAN_gap_with_the_coupling_eV": 3.53, "valence_top_at": "zone-boundary point k = (0, 0, 0.5)", "conduction_bottom_at": "Γ", "valence_spin_splitting_meV": 0, "valence_spin_splitting_coefficient_α_eV_Å": 0, "conduction_spin_splitting_meV": 0, "conduction_spin_splitting_coefficient_α_eV_Å": 0}, "ground_state": {"method": "r²SCAN+rVV10", "program": "dft", "energy_above_hull_meV_per_atom": 87, "magnetic_order": "none"}, "notes_on_the_results": {"notes": ["Without the coupling, neither edge is a threefold level that lies clear of the other bands, so no split-off energy is given."]}, "run_times": {"this_property": ["r²SCAN single point, 2 runs (11 atoms): 13 s (3×3×3 k-mesh) and 14 s (120 k-points) on 4 vCPUs.", "r²SCAN single point with band energies (11 atoms, 3×3×3 k-mesh, bands at 81 k-points): 24 s on 16 vCPUs (Intel Xeon).", "r²SCAN single point with band energies (11 atoms, 3×3×3 k-mesh, bands at 10 k-points): 7 s on 4 vCPUs (AMD EPYC).", "r²SCAN+SOC single point with band energies (11 atoms, 3×3×3 k-mesh, with a search for the band edges over many further k-points): 25 s on 16 vCPUs (Intel Xeon).", "Together these used 15 vCPU-minutes."]}}